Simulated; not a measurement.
{"formula": "Nb3Ru4Sn", "space_group": "Pmma", "property": "relaxed structure and formation energy", "method": {"name": "r²SCAN", "program": "dft", "known_error": "On alloys and other crystals with few anions or none in our tests, it missed measured formation enthalpies by 0.05 eV per atom and volumes by 1.5% on average. Its competing phases and elements may have used any of our builds. Put on one zero, their energies agreed within 0.13 meV per atom in nine of ten, but about one magnetic run in fifty ended in another state."}, "notes": ["DFT took every step of the relaxation. No distortion of lower symmetry was looked for, except any that an order of spins or orbitals brings, so the crystal may be unstable against one.", "The values with spin–orbit coupling rest on a further run, with no atom moved and the spins started along c. All the others leave it out.", "The hull is built from a list of measured and predicted phases of these elements, in the same method. Most of those were relaxed by a learned potential and then loosely by DFT, which in a few left the potential's cell as it was.", "In our tests the cohesive energies of 22 transition metals missed by 0.4 eV per atom on average, and a compound carries its elements' errors in proportion.", "The states at the Fermi level are averaged over about 0.1 eV.", "A label such as Nb1 counts that element's sites, in the structure's order.", "The formation energy is relative to bcc Nb, hcp Ru and grey Sn.", "Our list of phases has no other structure of this formula, so none was compared.", "r²SCAN puts grey tin, the reference for Sn, about 0.1 eV per atom too far below white tin, the metal (against the real difference in Mehl et al., arXiv:2010.07168). So a metal's formation energy can be about 0.1 eV too high for each Sn atom, as our fit to measured intermetallics also finds, with a wide scatter. That changes its energy above the hull only where elemental Sn is a competing phase."], "caution": "Some of these results are doubtful; see the notes after them.", "structure": {"cell": {"a": 9.035, "b": 6.149, "c": 4.586}, "sites": [["Nb", "2a", 0, 0, 0], ["Nb", "2e", 0.25, 0, 0.4571], ["Nb", "2f", 0.25, 0.5, 0.4577], ["Ru", "4h", 0, 0.2447, 0.5], ["Ru", "4k", 0.25, 0.2496, 0.9393], ["Sn", "2b", 0, 0.5, 0]], "relaxed_in": "r²SCAN", "before_relaxation": {"source": "a calculated one from the Alexandria database", "space_group": "Pmma", "cell": {"a": 9.106, "b": 6.167, "c": 4.634}, "sites": [["Nb", "2a", 0, 0, 0], ["Nb", "2e", 0.25, 0, 0.4545], ["Nb", "2f", 0.25, 0.5, 0.4531], ["Ru", "4h", 0, 0.2445, 0.5], ["Ru", "4k", 0.25, 0.25, 0.9355], ["Sn", "2b", 0, 0.5, 0]]}}, "values": {"formation_energy_eV_per_atom": -0.256, "energy_above_hull_meV_per_atom": 81, "cohesive_energy_eV_per_atom": 6.22, "band_gap_eV": 0.0, "states_at_fermi_level_per_eV_per_atom": 0.84, "unenhanced_sommerfeld_coefficient_mJ_per_K2_per_mol_of_atoms": 1.98, "density_g_per_cm3": 10.45, "volume_Å3_per_atom": 15.93, "magnetic_order": "ferromagnetic", "kind_of_order_is_decided_in_this_method": false, "net_moment_μB_per_formula_unit": 0.76, "formation_energy_with_spin_orbit_eV_per_atom": -0.256, "band_gap_with_spin_orbit_eV": 0.0, "states_at_fermi_level_with_spin_orbit_per_eV_per_atom": 0.85, "dimensions_of_bonding": 3, "is_polar": false, "nearest_neighbours_Å": {"Nb–Ru": 2.69, "Ru–Sn": 2.75}, "neighbours": {"Nb1": "8 Ru at 2.74 Å, 2 Sn at 3.07 Å and 4 Nb (2 at 3.08 and 2 at 3.36 Å)", "Nb2": "8 Ru (2 at 2.69, 4 at 2.72 and 2 at 2.83 Å) and 6 Nb (2 at 3.07, 2 at 3.08 and 2 at 3.36 Å)", "Nb3": "8 Ru (2 at 2.69, 4 at 2.76 and 2 at 2.83 Å), 2 Nb at 3.07 Å and 2 Sn at 3.08 Å", "Ru1": "6 Nb (2 at 2.72, 2 at 2.74 and 2 at 2.76 Å), 2 Sn at 2.78 Å and 4 Ru (1 at 3.01, 2 at 3.03 and 1 at 3.14 Å)", "Ru2": "6 Nb (2 at 2.69, 2 at 2.74 and 2 at 2.83 Å), 2 Sn at 2.75 Å and 4 Ru (2 at 3.03, 1 at 3.07 and 1 at 3.08 Å)", "Sn": "8 Ru (4 at 2.75 and 4 at 2.78 Å) and 4 Nb (2 at 3.07 and 2 at 3.08 Å)"}, "lowest_mixture_of_other_formulas": [{"formula": "Nb2Ru3Sn2", "space_group": "R3m", "share_of_atoms": 0.438, "formation_energy_eV_per_atom": -0.383, "structure_is_from": "OQMD"}, {"formula": "NbRu", "space_group": "Immm", "share_of_atoms": 0.312, "formation_energy_eV_per_atom": -0.309, "structure_is_by_analogy": true}, {"formula": "Nb3Ru5", "space_group": "Pbam", "share_of_atoms": 0.25, "formation_energy_eV_per_atom": -0.292, "structure_is_from": "our own calculations"}], "energy_above_that_mixture_meV_per_atom": 81, "lower_form_from_a_second_start": {"space_group": "P4/mmm", "cell": {"a": 4.321, "c": 6.804}, "sites": [["Nb", "1a", 0, 0, 0], ["Nb", "1b", 0, 0, 0.5], ["Nb", "1c", 0.5, 0.5, 0], ["Ru", "4i", 0, 0.5, 0.2556], ["Sn", "1d", 0.5, 0.5, 0.5]]}}, "notes_on_the_results": {"notes": ["A second start reached a lower form with another magnetic state, so the kind of order isn't decided.", "Started from a learned potential's guess instead, DFT relaxes the crystal into another form, with space group P4/mmm and 15.88 Å³ per atom, which is 18 meV per atom lower, and which the energy above the hull doesn't count. That form has no moments.", "Neighbours in that form: Nb1 has 8 Ru at 2.77 Å and 6 Nb (4 at 3.06 and 2 at 3.40 Å). Nb2 has 8 Ru at 2.73 Å, 4 Sn at 3.06 Å and 2 Nb at 3.40 Å. Nb3 has 8 Ru at 2.77 Å and 4 Nb at 3.06 Å. Ru has 6 Nb (2 at 2.73 and 4 at 2.77 Å), 2 Sn at 2.73 Å and 4 Ru at 3.06 Å. Sn has 8 Ru at 2.73 Å and 4 Nb at 3.06 Å.", "The other values and the later notes are of the crystal, and not of that form.", "The magnetic order is undecided, since the lowest states are too close to rank with confidence. DFT often gives a metal weak moments that the real one lacks, so this one's may not be real."]}, "run_times": {"relaxation_and_ground_state": ["The learned potential PET-MAD, first guess at the structure, which DFT may not use (16 atoms): 21 s on 4 vCPUs (Intel Xeon).", "r²SCAN single point, 5 runs (16 atoms): from 27 s (36 k-points, spin-polarised) to 33 s (224 k-points, light settings) on 4 vCPUs (Intel Xeon), summing to 2.5 min.", "r²SCAN single point, 18 runs: from 11 s (16 atoms, 320 k-points) to 2.1 min (32 atoms, 108 k-points, spin-polarised, light settings) on 16 vCPUs (Intel Xeon), summing to 12 min.", "r²SCAN relaxation, 5 runs (16 atoms): from 27 s (72 k-points, spin-polarised, 4 steps) to 70 s (336 k-points, spin-polarised, 5 steps) on 16 vCPUs, summing to 3.3 min.", "r²SCAN single point with band energies (16 atoms, 336 k-points, bands at 170 k-points, spin-polarised): 41 s on 16 vCPUs (Intel Xeon).", "r²SCAN single point with density of states (16 atoms, 108 k-points, 864-point k-mesh for the density of states, spin-polarised): 41 s on 16 vCPUs (Intel Xeon).", "r²SCAN+SOC single point with density of states (16 atoms, 108 k-points, 864-point k-mesh for the density of states): 2.4 min on 16 vCPUs (Intel Xeon).", "Together these used 5.3 vCPU-hours."]}}